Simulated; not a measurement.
{"formula": "NaPd6Si4", "space_group": "P-6m2", "property": "relaxed structure and formation energy", "method": {"name": "r²SCAN", "program": "dft", "known_error": "On alloys and other crystals with few anions or none in our tests, it missed measured formation enthalpies by 0.05 eV per atom and volumes by 1.5% on average. Its competing phases and elements may have used any of our builds. Put on one zero, their energies agreed within 0.13 meV per atom in nine of ten, but about one magnetic run in fifty ended in another state."}, "notes": ["A learned potential took the relaxation's first steps, and DFT finished it. No distortion of lower symmetry was looked for, except any that an order of spins or orbitals brings, so the crystal may be unstable against one.", "The hull is built from a list of measured and predicted phases of these elements, in the same method. Most of those were relaxed by a learned potential and then loosely by DFT, which in a few left the potential's cell as it was.", "In our tests the cohesive energies of 22 transition metals missed by 0.4 eV per atom on average, and a compound carries its elements' errors in proportion.", "The states at the Fermi level are averaged over about 0.1 eV.", "A label such as Pd1 counts that element's sites, in the structure's order.", "The formation energy is relative to bcc Na, fcc Pd (ferromagnetic in r²SCAN, unlike the real metal; the moments lower that metal by about 10 meV per Pd atom) and diamond Si.", "Our list of phases has no other structure of this formula, so none was compared."], "structure": {"cell": {"a": 7.175, "c": 3.729}, "sites": [["Na", "1a", 0, 0, 0], ["Pd", "3j", 0.5348, 0.4652, 0], ["Pd", "3k", 0.1991, 0.8009, 0.5], ["Si", "1c", "1/3", "2/3", 0], ["Si", "3k", 0.8104, 0.1896, 0.5]], "relaxed_in": "r²SCAN", "before_relaxation": {"source": "a calculated one from the Alexandria database", "space_group": "P-6m2", "cell": {"a": 7.26, "c": 3.729}, "sites": [["Na", "1a", 0, 0, 0], ["Pd", "3j", 0.5352, 0.4648, 0], ["Pd", "3k", 0.1983, 0.8017, 0.5], ["Si", "1c", "1/3", "2/3", 0], ["Si", "3k", 0.8101, 0.1899, 0.5]]}}, "values": {"formation_energy_eV_per_atom": -0.603, "energy_above_hull_meV_per_atom": 23, "cohesive_energy_eV_per_atom": 4.63, "band_gap_eV": 0.0, "states_at_fermi_level_per_eV_per_atom": 0.27, "unenhanced_sommerfeld_coefficient_mJ_per_K2_per_mol_of_atoms": 0.63, "density_g_per_cm3": 7.73, "volume_Å3_per_atom": 15.11, "magnetic_order": "none", "dimensions_of_bonding": 3, "is_polar": false, "nearest_neighbours_Å": {"Pd–Si": 2.42, "Na–Si": 3.0}, "neighbours": {"Na": "6 Si at 3.00 Å and 6 Pd at 3.10 Å", "Pd1": "5 Si (1 at 2.50 and 4 at 2.53 Å) and 6 Pd (2 at 2.84 and 4 at 2.89 Å)", "Pd2": "4 Si (2 at 2.42 and 2 at 2.50 Å), 6 Pd at 2.89 Å and 2 Na at 3.10 Å", "Si1": "9 Pd at 2.50 Å [tricapped trigonal prism]", "Si2": "6 Pd (2 at 2.42 and 4 at 2.53 Å) and 2 Na at 3.00 Å"}, "shortest_distances_of_other_pairs_Å": {"Si–Si": 3.09, "Na–Na": 3.73}, "lowest_mixture_of_other_formulas": [{"formula": "NaPd3Si2", "space_group": "Imm2", "share_of_atoms": 0.545, "formation_energy_eV_per_atom": -0.634, "structure_is_from": "the Materials Project"}, {"formula": "Pd2Si", "space_group": "P-62m", "share_of_atoms": 0.409, "formation_energy_eV_per_atom": -0.683, "structure_is_from": "the Materials Project"}, {"formula": "Si", "share_of_atoms": 0.045}], "energy_above_that_mixture_meV_per_atom": 23}, "notes_on_the_results": {"notes": ["The relaxed crystal is itself among the listed phases, one from Alexandria.", "No lower state came from starting with parallel spins."]}, "run_times": {"relaxation_and_ground_state": ["The learned potential PET-MAD, first guess at the structure, which DFT may not use (11 atoms): 9 s on 4 vCPUs (AMD EPYC).", "r²SCAN single point, 5 runs (11 atoms): from 13 s (250 k-points, light settings) to 33 s (250 k-points, spin-polarised, light settings) on 4 vCPUs, summing to 1.7 min.", "r²SCAN relaxation (11 atoms, 270 k-points, 6 steps): 28 s on 4 vCPUs (Intel Xeon 6975P-C).", "r²SCAN single point with band energies (11 atoms, 396 k-points, bands at 132 k-points): 29 s on 4 vCPUs (Intel Xeon 6975P-C).", "Together these used 11 vCPU-minutes."]}}